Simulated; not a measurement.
{"formula": "Pd2GeAs", "space_group": "Pmc2_1", "property": "electric field gradients and quadrupole couplings", "method": {"name": "r²SCAN", "program": "dft", "known_error": "In our tests on 74 crystals, 83 quadrupole couplings of various elements lay typically 10% from the measured ones, and within 25% four times in five, though small ones can be far off."}, "notes": ["The gradients are for atoms at rest. Vzz is the tensor's principal value of largest size. A coupling is the size of eQVzz/h, for the isotope's tabulated quadrupole moment Q (Stone, IAEA, INDC(NDS)-0833, 2021). A site's number counts its element's sites in the structure's order."], "caution": "Some of these results are doubtful; see the notes after them.", "structure": {"cell": {"a": 3.702, "b": 6.296, "c": 5.724}, "sites": [["Pd", "2a", 0, 0.0558, 0], ["Pd", "2b", 0.5, 0.4472, 0.0119], ["Ge", "2a", 0, 0.3327, 0.3166], ["As", "2b", 0.5, 0.1696, 0.699]], "relaxed_in": "r²SCAN", "starting_structure": "a calculated one from the Open Quantum Materials Database"}, "values": {"sites": {"Pd1": {"Vzz_1e21_V_per_m2": null}, "Pd2": {"Vzz_1e21_V_per_m2": null}, "Ge": {"Vzz_1e21_V_per_m2": -6.99, "asymmetry": 0.92, "isotope": "73Ge", "quadrupole_coupling_size_MHz": 33.2, "highest_NQR_line_MHz": 5.13}, "As": {"Vzz_1e21_V_per_m2": 6.54, "asymmetry": 0.93, "Vzz_axis": "at 85° to its shortest bond (to Pd)", "isotope": "75As", "quadrupole_coupling_size_MHz": 49.2, "highest_NQR_line_MHz": 27.9}}}, "ground_state": {"method": "r²SCAN", "program": "dft", "energy_above_hull_meV_per_atom": 82, "magnetic_order": "none"}, "notes_on_the_results": {"notes": ["In 10²¹ V/m², Vzz comes out as +1.35 (asymmetry 0.45) at Pd1 and +2.85 (asymmetry 0.83) at Pd2. That isn't given as a value, since it's what is left of large parts that cancel, on which our codes have disagreed.", "By Löwdin's projections, As's p orbital along the axis of Vzz holds 1.08 electrons, and the two across it 1.17 each on average. These counts move charge from anions to cations, so they compare only between sites with like neighbours, and to about 0.03 electron. In our tests an imbalance of under 0.2 electron followed the gradient poorly.", "At Ge, a coarser mesh of k-points may change the gradient by up to a quarter, or by 0.04 × 10²¹ V/m² where it is small.", "Where the asymmetry is near 1, Vzz's sign and axis say little."]}, "run_times": {"this_property": ["r²SCAN single point with electric field gradients, 2 runs (8 atoms): 30 s (1,344 k-points) and 33 s (2,880 k-points) on 16 vCPUs.", "r²SCAN single point (8 atoms, 700 k-points): 29 s on 4 vCPUs (AMD EPYC).", "Together these used 19 vCPU-minutes."]}}